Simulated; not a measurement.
{"formula": "Sc4RuPd2In", "space_group": "R-3m", "property": "optical response and colour of a metal", "method": {"name": "r²SCAN", "program": "dft", "known_error": "In our tests on 21 metals, its reflectance near 633 nm missed the measured one by 4 percentage points in the median, but by 19 to 28 in copper, TiN and AuAl₂, and in an earlier test by 38 in VN."}, "notes": ["The spectrum is that of independent particles, without local fields or spin–orbit coupling. The free electrons' damping isn't calculated, but taken as 0.1 eV. The transitions between bands are smeared by 0.1 eV, and their lifetimes, which would smooth peaks and dips, are left out.", "A reflectance is a flat surface's at normal incidence, and the colour is that of its mirror reflection in daylight. They and ε are means over polarisations. The film is free-standing and has that mean ε, and the sunlight is AM1.5G. The sphere is far smaller than the wavelength, and a value for a range is a mean over photon energy. The dip is the lowest clear local minimum from 390 to 750 nm, and its place is only rough.", "The lowest plasmon is taken as the first energy at which ε₁ rises through zero with an ε₂ under 2, or under 5 if that zero is sharp. The strongest peak of energy loss can lie far higher. Over 8 eV ε₁ often grazes zero, so the plasmon can be many eV wide, and another zero could have counted. Its energy hasn't been tested against measurement."], "values": {"unscreened_plasma_energy_of_free_electrons_eV": 4.67, "least_unscreened_plasma_energy_over_polarisations_eV": 4.57, "polarisation_of_plasmon_and_onset": "none, as they are those of the mean ε", "lowest_plasmon_eV": 12.21, "interband_onset_eV": null, "reflectance_percent": {"450 nm": 45, "550 nm": 42, "633 nm": 40, "650 nm": 40}, "permittivity_at_633_nm": {"ε1": 1.8, "ε2": 10}, "dip_in_reflectance": {"wavelength_nm": 610, "reflectance_percent": 39}, "interband_ε2": {"0.5 eV": 93, "0.75 eV": 37, "1 eV": 21, "1.25 eV": 11, "1.5 eV": 8.2, "2 eV": 10, "3 eV": 8.1, "5 eV": 10}, "colour_CIELAB": {"L*": 70, "a*": -1, "b*": -3, "C*": 3}, "sunlight_absorbed_by_an_opaque_piece_percent": 42, "daylight_through_a_10_nm_film_percent": 36, "width_of_hyperbolic_range_eV": 0.0, "absorption_of_a_small_sphere_in_water_um2_per_um3": {"400 to 700 nm": 21, "700 to 1350 nm": 9.3}, "mean_interband_ε2_from_800_to_2500_nm": 28}, "structure": {"cell": {"a": 4.708, "c": 23.222}, "sites": [["Sc", "6c", 0, 0, 0.1152], ["Sc", "6c", 0, 0, 0.3682], ["Ru", "3a", 0, 0, 0], ["Pd", "6c", 0, 0, 0.2488], ["In", "3b", 0, 0, 0.5]], "relaxed_in": "r²SCAN", "starting_structure": "a calculated one from the Alexandria database"}, "ground_state": {"method": "r²SCAN", "program": "dft", "energy_above_hull_meV_per_atom": 63, "magnetic_order": "none"}, "notes_on_the_results": {"notes": ["The free electrons' plasma energy is 4.67 eV (4.7 across c and 4.6 along c). The mean ε₁ first rises through zero at 1.81 eV, but with an ε₂ of 8.8 that is too damped to count as a plasmon. The lowest zero that is sharp, or has little loss, is the plasmon at 12.21 eV.", "Up to 8 eV, the mean ε₂ of the transitions between bands has local peaks of 13 at 2.6 eV and 15 at 3.8 eV. It is already over 1 at 0.3 eV, the lowest energy that is looked at, so no onset is given. A clear window, in which it stays under 1 just above the plasmon, is looked for only where the plasmon lies under 5 eV.", "At 633 nm, depending on the polarisation, it reflects 38% across c and 42% along c, a contrast of 4 points.", "Between 0.5 and 5 eV, a small sphere of it in water absorbs with its most prominent peak at 3.00 eV, where its cross-section for each volume is 31 μm² per μm³ and ε is 0.27 + 7.9i for the polarisation that absorbs most. By 5 eV that cross-section has risen further, to 49. The sphere's plasmon needs ε₁ near −3.5 and a small ε₂.", "From 2.60 eV to 2.98 eV, ε₁ is negative for one polarisation and positive for another, and that is the widest of several such stretches. But to count as hyperbolic it has to be larger in size than ε₂ in both, and no such range is 0.05 eV wide. Within that stretch it comes nearest at 2.72 eV, where ε is 1.3 + 12i across c and −1.5 + 14i along c."]}, "run_times": {"this_property": ["r²SCAN single point with independent-particle optics (8 atoms, 500 k-points, 135 bands, k·p interpolation between the k-points): 91 s on 4 vCPUs (AMD EPYC)."]}}